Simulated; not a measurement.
{"what": "Modifying a surface, as before an etch: added H, on bare NbN(100)", "coverage": "16 H atoms in the cell, which is 20.6 per nm², or 2 for each (1×1) cell of the unreconstructed face", "series": "The coverage changes, through 1, 2, 4, 6, 8, 12 and 16 in the cell.", "method": "Plane-wave PAW DFT in our DFT code, with a smooth cutoff centred on 570 eV, a shifted 4×4 mesh, a dipole correction, and Gaussian smearing of 0.2 eV, extrapolated to zero. Slabs and gases were relaxed in r²SCAN+rVV10. RPBE and rev-vdW-DF2 are single points on the r²SCAN+rVV10 structures and lattice, and of those only rev-vdW-DF2 has dispersion. The cell keeps the untreated lattice, so a modified layer can be strained. Energies have no zero-point, thermal or spin–orbit terms, and none is a barrier. Each slab's energy had a search for lower electronic states, spin-polarised ones included. Each gas is the lowest of a few shapes, in each functional's own lowest spin, which needn't be the measured ground state.", "starting_surface": "Nb₃₂N₃₂, over 77.5 Å². The slab was cut from the bulk crystal, with 4 atomic layers. The lowest 2 are held at the bulk's places.", "search": "Basin hopping with short anneals, on the learned potentials PET-MAD-XS and PET-MAD-S (1.6), which have no spin, tried 20,039 structures, with the added atoms on the surface, in its bonds and beneath it. From the lowest, 200 more were tried on another learned potential. The lowest structures on like materials and with other added elements were also tried here, first on a learned potential. The structure shown was missed by this coverage's own search, and made from the lowest on a material with other elements of the same groups. The surface's own atoms could move, but none was added or lost. A structure didn't count if a molecule had come off (but for a hydride that hydrogen bonds hold), if two like added atoms had bonded, if one lay among the held atoms, or if it stood over 6 Å above the starting top. DFT calculated 21 of them and relaxed 13, with PET-MAD-S choosing the optimiser's steps. DFT ranked them without spin, apart from the few that had a search for lower states. The lowest in this cell needn't be the real surface's form, nor one that it can reach.", "known_errors": "This surface's values haven't been checked against measurements. On elemental metals, r²SCAN+rVV10 overbound 14 measured adatoms by a mean 12% of their bonds (0.41 eV), and RPBE erred by 5%. Against nine measured enthalpies of reactions among main-group gases, the bare electronic energies were off by a mean 2% (0.16 eV) in r²SCAN+rVV10, 8% in RPBE, 5% in rev-vdW-DF2 and 2% in HSE06. Against four of tungsten's fluorides, which also lack spin–orbit coupling, r²SCAN+rVV10 overbound by a mean 7% (0.9 eV). Removal energies haven't been checked against measurements, and aren't etch rates. They can jump by several eV between coverages, with how well the hole heals. Of about 1,600 whose remaining atoms another calculation also reached, a fifth were over 10% lower with the rest in its lowest known form. RPBE's removal energies can be far below the others'. In one test each on Si, TiN and HfO₂, relaxing the slabs in RPBE at its own volume raised them by 1, 5 and 19% (up to 0.65 eV), which closed under a fifth of that difference. A second search, twice as hard and from another seed, ended over 0.05 eV a cell above or below the first in 3 of 78 plain overlayers, and in 33 of 76 rebuilt layers. Those 33 differed by a median 3% of the mean reaction energy (0.04 eV), and four by over 10%. On the same structures and one k-point, VASP differed from our DFT code by a mean 0.7% in both 173 reaction energies (0.01 eV) and 100 removal energies (0.03 eV). Lower structures can still have been missed. A rebuilt layer's shift of levels depends on the structure that its search ended in, which all the methods share. In 76 such layers a second search moved it by a mean 22% (0.24 eV) in r²SCAN+rVV10, and by up to 2 eV, with a change of sign. It moved 78 plain overlayers' shifts by a mean 4%, and seven of those by 0.05 to 0.5 eV.", "lowest_structure_in_r²SCAN+rVV10": "Back bonds broken in the cell: 13. Added atoms that lie beneath a neighbour, other than H on N, O or a halogen: 0. New bonds among the surface's own atoms: 1 Nb–N. Formed, and still on the surface: 3 NH₃ (3 bonded to an atom of the surface).", "reaction_energies_eV (negative is downhill)": [{"reaction": "1/2 H₂(g) → H(surface)", "mean_from_the_starting_surface": {"r²SCAN+rVV10": -0.18, "RPBE": -0.06, "rev-vdW-DF2": -0.13}, "methods_on_its_sign": "they agree", "mean_from_12_to_16_in_the_cell": {"r²SCAN+rVV10": -0.29, "RPBE": -0.19, "rev-vdW-DF2": -0.24}}, {"reaction": "H(g) → H(surface)", "mean_from_the_starting_surface": {"r²SCAN+rVV10": -2.52, "RPBE": -2.35, "rev-vdW-DF2": -2.56}, "methods_on_its_sign": "they agree"}], "taking_off_an_atom": {"about": "The energy to take one atom of the surface into the gas, alone or with ligands from within 5 Å. PET-MAD-S ranked up to 12 unlike atoms that have enough within that reach, mostly with only their own and the nearest others, and DFT relaxed what the easiest of those left behind. That had no further search, so each value is an upper bound on its reaction's energy in this cell. A lone atom was taken from a modified site. Bonds and moves are net changes, since a like atom can drop into the hole. Only these products were tried.", "from_this_surface": [{"leaves_as": "NbH(g)", "its_unpaired_electrons_in_r²SCAN+rVV10": 4, "energy_eV": {"r²SCAN+rVV10": 8.47, "RPBE": 7.32, "rev-vdW-DF2": 8.91}, "methods_on_the_sign": "they agree", "bonds_cut": {"Nb–N": 4, "Nb–H": 1}, "its_ligands": "It had 1 of its 1 ligand already.", "atoms_tried": 7, "largest_move_of_the_rest_Å": 0.45}, {"leaves_as": "NH₃(g)", "its_unpaired_electrons_in_r²SCAN+rVV10": 0, "energy_eV": {"r²SCAN+rVV10": 1.34, "RPBE": 0.64, "rev-vdW-DF2": 1.23}, "methods_on_the_sign": "they agree", "bonds_cut": {"Nb–N": 1}, "its_ligands": "It had 3 of its 3 ligands already.", "atoms_tried": 8, "largest_move_of_the_rest_Å": 0.11}], "from_the_starting_surface": [{"leaves_as": "Nb(g)", "its_unpaired_electrons_in_r²SCAN+rVV10": 5, "energy_eV": {"r²SCAN+rVV10": 8.64, "RPBE": 7.92, "rev-vdW-DF2": 9.38}, "methods_on_the_sign": "they agree", "bonds_cut": {"Nb–N": 5}, "atoms_tried": 1, "largest_move_of_the_rest_Å": 0.2}]}, "the_modified_layer": {"about": "All in r²SCAN+rVV10, as means over each group. For the surface's own atoms, two numbers are the values before and after the modification. Bonds are judged by distance. A back bond joins two of the starting surface's atoms, other than H and terminal groups, and counts as broken once it's 25% longer or another atom has gone into it. ICOHP (more negative for a stronger covalent bond, and not a bond energy) and the bond order ICOBI come from our DFT code's own, still provisional projection, and compare only between bonds of the same elements. Bader's charges are left out where their basins are in doubt. Löwdin's depend on the projection, and show only trends.", "added_atoms": [{"atoms": "9 H, bonded to 1 N", "height_over_those_Å": 0.33, "Bader_charge_e": 0.4, "Löwdin_charge_e": 0.33, "H–N": {"length_Å": 1.019, "ICOHP_eV": -8.83, "ICOBI": 0.85}}, {"atoms": "3 H, bonded to 4 Nb", "height_over_those_Å": 0.45, "Bader_charge_e": -0.62, "Löwdin_charge_e": -0.17, "H–Nb": {"length_Å": 2.134, "range_Å": [1.97, 2.38], "ICOHP_eV": -1.35, "ICOBI": 0.19}}, {"atoms": "2 H, bonded to 1 Nb", "height_over_those_Å": 1.92, "Bader_charge_e": -0.58, "Löwdin_charge_e": -0.4, "H–Nb": {"length_Å": 1.92, "ICOHP_eV": -3.07, "ICOBI": 0.55}}, {"atoms": "2 H, bonded to 2 Nb", "height_over_those_Å": 1.17, "Bader_charge_e": -0.56, "Löwdin_charge_e": -0.29, "H–Nb": {"length_Å": 2.005, "range_Å": [1.97, 2.03], "ICOHP_eV": -2.18, "ICOBI": 0.37}}], "lowest_and_highest_added_atom_over_the_starting_top_Å": [-0.34, 2.66], "mean_distance_to_the_nearest_like_added_atom_Å": {"H": 1.85}, "the_surface's_atoms": [{"atoms": "3 lifted N, bonded to 3 H of the added atoms", "rise_Å": 2.05, "Bader_charge_e": [-1.72, -1.18], "change_of_Löwdin_charge_e": 0.12, "back_bonds_an_atom": {"before": 5.0, "kept": 0.7, "broken": 4.3, "new": {"Nb": 0.3}}, "kept_back_bonds": {"to": "Nb", "length_Å": [2.235, 2.324], "ICOHP_eV": [-3.48, -2.84], "ICOBI": [0.511, 0.372]}}, {"atoms": "4 Nb, bonded to 1 H of the added atoms", "rise_Å": 0.04, "Bader_charge_e": [1.65, 1.57], "change_of_Löwdin_charge_e": -0.09, "back_bonds_an_atom": {"before": 5.8, "kept": 5.0, "broken": 0.8}, "kept_back_bonds": {"to": "N", "length_Å": [2.217, 2.229], "ICOHP_eV": [-3.24, -3.18], "ICOBI": [0.435, 0.422]}}, {"atoms": "5 Nb, bonded to 2 H of the added atoms", "rise_Å": 0.05, "Bader_charge_e": [1.81, 1.63], "change_of_Löwdin_charge_e": -0.18, "back_bonds_an_atom": {"before": 5.0, "kept": 3.6, "broken": 1.4, "new": {"Nb": 0.2}}, "kept_back_bonds": {"to": "N", "length_Å": [2.179, 2.165], "ICOHP_eV": [-3.82, -3.86], "ICOBI": [0.583, 0.571]}}, {"atoms": "1 Nb, bonded to 4 H of the added atoms", "rise_Å": 0.09, "Bader_charge_e": [1.81, 1.52], "change_of_Löwdin_charge_e": -0.19, "back_bonds_an_atom": {"before": 5.0, "kept": 2.0, "broken": 3.0, "new": {"Nb": 1.0}}, "kept_back_bonds": {"to": "N", "length_Å": [2.149, 2.057], "ICOHP_eV": [-3.99, -4.94], "ICOBI": [0.614, 0.774]}}], "broken_back_bonds_in_the_cell": 13}, "levels_eV": {"work_function_before_and_after": {"r²SCAN+rVV10": [3.18, 2.35], "RPBE": [3.0, 2.28], "rev-vdW-DF2": [3.56, 2.65]}, "its_change": {"r²SCAN+rVV10": -0.82, "RPBE": -0.72, "rev-vdW-DF2": -0.9}}, "other_structures": {"others_that_r²SCAN+rVV10_relaxed_to_within_0.01_to_0.2_eV_a_cell": 0, "some_with_other_sites_or_bonds (which needn't be the next lowest)": [{"r²SCAN+rVV10_energy_above_this_one_eV_a_cell": 0.32, "added_atoms": "9 H bonded to 1 N; 3 H bonded to 4 Nb; 2 H bonded to 1 Nb; 2 H bonded to 2 Nb. Broken bonds of the surface's own: 12."}, {"r²SCAN+rVV10_energy_above_this_one_eV_a_cell": 4.11, "added_atoms": "16 H bonded to 2 Nb. Broken bonds of the surface's own: 4."}]}, "structure": {"about": "Relaxed in r²SCAN+rVV10, in Cartesian Å, and without its 32 deepest atoms.", "cell": [[8.805, 0.0, 0.0], [0.0, 8.805, 0.0], [0.0, 0.0, 26.0]], "added": ["H 0.03 0.56 11.42", "H 8.79 3.82 11.36", "H 4.40 0.60 11.34", "H 5.22 7.98 11.05", "H 3.58 7.99 11.04", "H 0.83 7.96 11.03", "H 7.98 7.98 11.02", "H 0.82 5.22 11.00", "H 7.97 5.22 11.00", "H 2.13 6.64 10.45", "H 6.67 6.62 10.45", "H 3.21 3.25 9.69", "H 5.58 3.23 9.67", "H 6.72 4.63 8.48", "H 2.10 4.62 8.48", "H 4.32 1.88 8.41"], "others": ["N 0.02 8.54 10.83", "N 4.40 8.54 10.81", "N 8.79 4.66 10.79", "N 8.80 2.25 8.83", "N 6.60 0.06 8.75", "N 2.23 0.06 8.74", "N 4.40 6.46 8.73", "N 8.80 6.61 8.64", "Nb 0.02 8.80 8.54", "Nb 4.40 4.43 8.54", "Nb 6.63 6.73 8.54", "Nb 2.17 6.72 8.53", "Nb 4.41 8.67 8.49", "Nb 6.69 2.12 8.48", "Nb 8.80 4.41 8.48", "Nb 2.12 2.13 8.47", "Nb 6.57 4.37 6.52", "Nb 0.04 2.33 6.52", "Nb 2.18 4.35 6.51", "Nb 4.53 6.71 6.49", "Nb 4.44 2.26 6.49", "Nb 2.05 8.68 6.47", "Nb 6.46 8.71 6.47", "N 4.38 4.49 6.46", "Nb 0.14 6.76 6.45", "N 6.65 2.14 6.43", "N 2.23 2.10 6.43", "N 8.65 0.13 6.37", "N 2.34 6.52 6.36", "N 6.74 6.55 6.36", "N 4.24 0.08 6.34", "N 8.79 4.53 6.34"]}, "run_times": ["r²SCAN+rVV10 relaxation of the starting surface in our DFT code, with other functionals' single points (64 atoms): 2,398 s on 16 vCPUs (Intel Xeon).", "r²SCAN+rVV10 relaxations of a gas in our DFT code, with other functionals' single points, 5 runs (1 to 4 atoms): 29 to 1,953 s each on 8 vCPUs (AMD EPYC, AMD EPYC 9755).", "relaxations with the treatment undone, on the learned potential PET-MAD-S (1.6): 39 s on 32 vCPUs (AMD EPYC 9755).", "r²SCAN+rVV10 relaxations of the surfaces that products leave behind, in our DFT code, with other functionals' single points, 2 runs (63 to 76 atoms): 1,122 to 2,523 s each on 32 vCPUs (AMD EPYC 9755, Intel Xeon 6975P-C).", "basin hopping on the learned potentials PET-MAD-XS and PET-MAD-S (1.6), 2 runs (80 atoms): 1,682 to 2,082 s each on 16 vCPUs (AMD EPYC, Intel Xeon).", "random changes to structures, with no calculation: 8 s on 4 vCPUs (AMD EPYC).", "relaxations with a learned potential, and not DFT, 4 runs (80 atoms): 1 to 12 s each on one shared H100.", "r²SCAN+rVV10 relaxations of a coverage's candidates in our DFT code, with other functionals' single points, 2 runs (80 atoms): 1,191 to 5,034 s each on 32 vCPUs (AMD EPYC 9755, Intel Xeon 6975P-C).", "a look for atoms to remove, on the learned potential PET-MAD-S (1.6): 63 s on 32 vCPUs (AMD EPYC 9755)."]}